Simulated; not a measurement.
{"formula": "MnS", "space_group": "P6_3mc", "property": "altermagnetism and spin splitting", "method": {"name": "r²SCAN", "program": "dft", "known_error": "Its classing of a given order agreed with a second analysis for all 137 antiferromagnets in our tests, so it is as sure as the calculated order and structure."}, "notes": ["These values belong to the calculated collinear order, which may well not be the real one, and another order would have others.", "The remaining notes are on the crystal's structure and ground state.", "r²SCAN can choose the wrong magnetic order, or give one to a crystal that really has none."], "caution": "The crystal's structure or ground state is in some doubt; see the notes after the results.", "structure": {"cell": {"a": 3.92, "c": 6.426}, "sites": [["Mn", "2b", "1/3", "2/3", 0], ["S", "2b", "1/3", "2/3", 0.3744]], "relaxed_in": "r²SCAN", "starting_structure": "a calculated one from the Materials Project"}, "values": {"is_altermagnet": false, "largest_spin_moment_within_a_sphere_μB": 4.14, "best_other_order_less_best_altermagnet_meV_per_magnetic_atom": -50}, "measured": ["Measured: ordered moment 5 μB (wurtzite, for Mn)."], "ground_state": {"method": "r²SCAN", "program": "dft", "energy_above_hull_meV_per_atom": 0, "magnetic_order": "antiferromagnetic"}, "notes_on_the_results": {"notes": ["In the calculated order, spins are opposed in 2/3 of the Mn–Mn pairs at 3.93 Å and in 1/3 at 5.55 Å. The real crystal's pattern can be another.", "It isn't an altermagnet, since a translation takes one spin's atoms to the other's, which makes the two spins' bands the same at every k-point. Of the orders that were searched, the best altermagnet lies 50 meV per Mn higher. That compares the best order of each sort on the structure and k-points of the search's rougher runs, and so leaves out what each gains by relaxing.", "The remaining notes are on the crystal's structure and ground state.", "In its magnetic order, a distortion strains the crystal by up to 0.3%, which is averaged out in the structure that is given.", "Without a U, the gap in r²SCAN of a compound with moments on an open d shell can be several times too narrow."]}}